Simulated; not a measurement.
{"formula": "Eu(SH)I", "space_group": "P6_3mc", "property": "refractive index and optical absorption", "method": {"name": "r²SCAN+rVV10 by independent particles, moved to HSE06's gap, without excitons, local fields, phonons or spin–orbit coupling", "program": "dft", "known_error": "We have no test on magnets, and in our tests on 54 other crystals with direct gaps over 1.2 eV, it missed the refractive index measured below the gap by 3% on average."}, "notes": ["The onsets share the error of HSE06's gap. In our tests on three rock-salt chalcogenides of divalent europium, HSE06's gap was 1 to 1.5 eV narrower than the measured one, and we have no test on its other compounds.", "The remaining notes are on the crystal's structure and ground state.", "r²SCAN can make the volume of a compound of divalent Eu 5% too small.", "r²SCAN puts europium's filled 4f states too high, so the real gap may be much wider than r²SCAN's.", "With spin–orbit coupling a gap in r²SCAN+rVV10 is usually too narrow, so it needn't be nearer the real one than the gap without.", "r²SCAN+rVV10 can choose the wrong magnetic order, or give one to a crystal that really has none."], "caution": "Some of these results are doubtful; see the notes after them.", "structure": {"cell": {"a": 4.808, "c": 11.178}, "sites": [["Eu", "2b", "1/3", "2/3", 0], ["H", "2a", 0, 0, 0.1936], ["S", "2a", 0, 0, 0.0735], ["I", "2b", "1/3", "2/3", 0.3212]], "relaxed_in": "r²SCAN+rVV10", "starting_structure": "a calculated one, made by putting other elements into a structure from the Materials Project or the Crystallography Open Database and relaxing it with the learned potential PET-OMat"}, "values": {"refractive_index_at_long_wavelengths": 1.95, "electronic_permittivity": 3.78, "refractive_index_at_589_nm": 2.02, "refractive_index_at_589_nm_by_polarisation": {"across c": 2.04, "along c": 1.98}, "birefringence_at_long_wavelengths": 0.038, "birefringence_at_589_nm": 0.061, "abbe_number": 13, "onset_of_direct_absorption_at_1_per_μm_eV": 2.97, "onset_above_band_gap_eV": 0.09, "onset_of_direct_absorption_at_10_per_μm_eV": 3.28, "direct_absorption_at_589_nm_per_μm": 0, "efficiency_of_an_ideal_solar_cell_0.5_μm_thick_by_direct_absorption_percent": 4.8}, "ground_state": {"method": "r²SCAN+rVV10", "program": "dft", "energy_above_hull_meV_per_atom": 31, "magnetic_order": "ferromagnetic"}, "notes_on_the_results": {"notes": ["Every transition is moved up by 1.99 eV, which makes the least direct gap 2.95 eV, as in HSE06. The band gap in HSE06 is 2.88 eV, and without phonons nothing is absorbed between the two.", "The transition across r²SCAN+rVV10's least direct gap, at M, is weak: its Kane energy 2|p|²/m is 0.13 eV, as a mean over polarisations (0.18 across c and 0.01 along c). That is summed over the 4 transitions within about 0.03 eV of the lowest. No transition at that point up to 3.0 eV higher has a mean Kane energy of 1 eV.", "The polarisations' onsets lie close together: their spread, from where one reaches 1 per μm to where all do, is 0.06 eV.", "Up to 10 eV, the mean ε₂, smoothed by 0.1 eV, has peaks of 1.6 at 3.8 eV, 1.2 at 4.4 eV and 6.8 at 8.5 eV.", "Sunlight (AM1.5G) offers 2.6 mA/cm² above the band gap of 2.88 eV, of which a film 500 nm thick on a mirror, with no reflection at its front, absorbs 2.0 by direct transitions. With only the radiative loss of a perfect absorber with that gap, a film's efficiency would be 4.8%. That is as uncertain as the absorption near the edge.", "The shift exceeds the gap that it corrects, so the strength of the absorption near the edge is uncertain. Where that absorption is strong, the index is uncertain too, even at long wavelengths. In a magnet one shift for all transitions is crude, and those within an ion's own shell, which colour many such crystals, are missing. If p, d or f levels of I form a band edge, spin–orbit coupling mixes them, which can brighten a weak or forbidden transition, though not one that parity forbids. r²SCAN+rVV10 misplaces the f levels of Eu, so the transitions from or to them are unreliable.", "Spin–orbit coupling, which is left out, narrows the band gap by an estimated 0.27 eV, and may move the onsets by as much. The Abbe number would be lower, with the edge so near to blue light."]}, "run_times": {"this_property": ["HSE06 single point with band energies (8 atoms, 50 k-points, bands at 5 k-points, spin-polarised): 44 s on 16 vCPUs (Intel Xeon).", "r²SCAN+rVV10 single point with independent-particle optics (8 atoms, 256 k-points, 113 bands, k·p interpolation between the k-points, spin-polarised): 5.1 min on 4 vCPUs (Intel Xeon).", "r²SCAN+rVV10 single point with independent-particle optics (8 atoms, 256 k-points, 1 k-point for the optics, 37 empty bands, spin-polarised): 4.3 min on 4 vCPUs (Intel Xeon).", "Together these used 49 vCPU-minutes."]}}